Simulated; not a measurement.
{"formula": "KPt6AgB2", "space_group": "P6/mmm", "property": "relaxed structure and formation energy", "method": {"name": "r²SCAN", "program": "our DFT code", "known_error": "On alloys and other crystals with few anions or none in our tests, it missed measured formation enthalpies by 0.05 eV per atom and volumes by 1.5% on average. Its competing phases and elements may have used any of our builds. Put on one zero, their energies agreed within 0.13 meV per atom in nine of ten, but about one magnetic run in fifty ended in another state."}, "notes": ["A learned potential took the relaxation's first steps, and DFT finished it. No distortion of lower symmetry was looked for, except any that an order of spins or orbitals brings, so the crystal may be unstable against one.", "The values with spin–orbit coupling rest on a further run, with no atom moved. All the others leave it out. In our tests on six compounds, our DFT code and VASP differed by 0.01 eV per atom on average in the coupling's effect on the formation energy.", "The hull is built from a list of measured and predicted phases of these elements, in the same method. Most of those were relaxed by a learned potential and then loosely by DFT, which in a few left the potential's cell as it was.", "In our tests the cohesive energies of 22 transition metals missed by 0.4 eV per atom on average, and a compound carries its elements' errors in proportion.", "The states at the Fermi level are averaged over about 0.1 eV.", "Our list of phases has no other structure of this formula, so none was compared."], "values": {"formation_energy_eV_per_atom": -0.301, "energy_above_hull_meV_per_atom": 16, "cohesive_energy_eV_per_atom": 5.32, "band_gap_eV": 0.0, "states_at_fermi_level_per_eV_per_atom": 0.32, "unenhanced_sommerfeld_coefficient_mJ_per_K2_per_mol_of_atoms": 0.76, "density_g_per_cm3": 14.7, "volume_Å3_per_atom": 15.12, "magnetic_order": "none", "formation_energy_with_spin_orbit_eV_per_atom": -0.267, "band_gap_with_spin_orbit_eV": 0.0, "states_at_fermi_level_with_spin_orbit_per_eV_per_atom": 0.33, "dimensions_of_bonding": 3, "is_polar": false, "nearest_neighbours_Å": {"Pt–B": 2.17, "K–Ag": 2.79}, "neighbours": {"K": "2 Ag at 2.79 Å (180° apart) and 12 Pt at 3.15 Å", "Pt": "2 B at 2.17 Å (96° apart), 6 Pt (1 at 2.69, 4 at 2.80 and 1 at 2.89 Å), 2 Ag at 3.10 Å and 2 K at 3.15 Å", "Ag": "2 K at 2.79 Å (180° apart) and 12 Pt at 3.10 Å", "B": "6 Pt at 2.17 Å [BPt₆ trigonal prism]"}, "lowest_mixture_of_other_formulas": [{"formula": "Pt3AgB", "space_group": "C2/m", "share_of_atoms": 0.5, "formation_energy_eV_per_atom": -0.258, "structure_is_from": "OQMD"}, {"formula": "KPt3B", "space_group": "P6/mmm", "share_of_atoms": 0.5, "formation_energy_eV_per_atom": -0.376, "structure_is_by_analogy": true}], "energy_above_that_mixture_meV_per_atom": 16}, "structure": {"cell": {"a": 5.595, "c": 5.578}, "sites": [["K", "1a", 0, 0, 0], ["Pt", "6i", 0.5, 0, 0.2593], ["Ag", "1b", 0, 0, 0.5], ["B", "2c", "1/3", "2/3", 0]], "relaxed_in": "r²SCAN", "before_relaxation": {"source": "a calculated one, made by putting other elements into a structure from the Materials Project or the Crystallography Open Database and relaxing it with the learned potential PET-OMat", "space_group": "P6/mmm", "cell": {"a": 5.626, "c": 5.637}, "sites": [["K", "1a", 0, 0, 0], ["Pt", "6i", 0.5, 0, 0.2586], ["Ag", "1b", 0, 0, 0.5], ["B", "2c", "1/3", "2/3", 0]]}}, "notes_on_the_results": {"notes": ["The formation energy is relative to bcc K, fcc Pt, fcc Ag and α-rhombohedral B.", "No lower state came from starting with parallel spins."]}, "run_times": {"relaxation_and_ground_state": ["Our DFT code, r²SCAN single point, 4 runs (10 atoms): from 8 s (7×7×7 k-mesh, light settings) to 23 s (9×9×9 k-mesh) on 4 vCPUs (Intel Xeon), summing to 57 s.", "Our DFT code, r²SCAN single point (10 atoms, 7×7×7 k-mesh, spin-polarised, light settings): 3 s on one H100 GPU.", "Our DFT code, r²SCAN relaxation, 2 runs (10 atoms): 15 s (9×9×9 k-mesh, 4 steps) and 20 s (7×7×7 k-mesh, 7 steps) on 4 vCPUs (Intel Xeon 6975P-C).", "Our DFT code, r²SCAN single point with band energies (10 atoms, 7×7×7 k-mesh, bands at 133 k-points): 13 s on 4 vCPUs (AMD EPYC 9R45).", "Our DFT code, r²SCAN single point with density of states (10 atoms, 162 k-points, 1,296-point k-mesh for the density of states): 38 s on 4 vCPUs (AMD EPYC 7R43).", "Our DFT code, r²SCAN+SOC single point with density of states (10 atoms, 162 k-points, 1,296-point k-mesh for the density of states): 10 s on 16 vCPUs (AMD EPYC).", "Together these used 12 vCPU-minutes and 3 s of an H100."]}}